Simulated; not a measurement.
{"formula": "LaIrGeSi", "space_group": "Cmcm", "property": "electric field gradients and quadrupole couplings", "method": {"name": "r²SCAN", "program": "dft", "known_error": "In our tests on 74 crystals, 83 quadrupole couplings of various elements lay typically 10% from the measured ones, and within 25% four times in five, though small ones can be far off."}, "notes": ["Spin–orbit coupling is left out, which can move the gradients at and beside Ir. In our tests it moved some heavy elements' by next to nothing, and Bi's in Bi₂Se₃ by over half."], "caution": "Some of these results are doubtful; see the notes after them.", "structure": {"cell": {"a": 4.335, "b": 17.271, "c": 4.291}, "sites": [["La", "4c", 0, 0.1094, 0.25], ["Ir", "4c", 0, 0.317, 0.25], ["Ge", "4c", 0, 0.4582, 0.25], ["Si", "4c", 0, 0.7499, 0.25]], "relaxed_in": "r²SCAN", "starting_structure": "a guess, made by putting other elements into another crystal's structure, and relaxing or resizing it with learned potentials"}, "values": {"sites": null}, "ground_state": {"method": "r²SCAN", "program": "dft", "energy_above_hull_meV_per_atom": 0, "magnetic_order": "none"}, "notes_on_the_results": {"notes": ["The gradients are for atoms at rest. Vzz is the tensor's principal value of largest size, in 10²¹ V/m², and η its asymmetry. C_Q is the size of eQVzz/h, for ¹⁹¹Ir, which has spin 3/2 and Q = +816 mb (Stone, IAEA, INDC(NDS)-0833, 2021). None is given as a value, since a gradient at Ir didn't settle.", "The gradient at Ir didn't settle, since its Vzz of about −1.18 changes by 0.40 on a coarser mesh of k-points.", "Vzz at other sites: La +3.80, Ge +9.71, Si −1.65.", "At another element's site that isn't called unsure, a coarser mesh of k-points may change the gradient by up to a quarter, or by 0.04 × 10²¹ V/m² where it is small."]}, "run_times": {"this_property": ["r²SCAN single point with electric field gradients, 2 runs (8 atoms, 800 eV cutoff): 38 s (1,152 k-points) and 70 s (2,560 k-points) on 16 vCPUs (AMD EPYC)."]}}